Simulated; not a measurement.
{"formula": "Na2LiNpO4", "space_group": "P2/m", "property": "band gap", "method": {"name": "HSE06, without phonons or spin–orbit coupling", "program": "dft", "known_error": "We have no test on such magnets, and in our tests on four magnetic dioxides of actinides HSE06 missed the measured gap by 0.3 eV on average."}, "notes": ["The least direct gap is taken within one spin.", "HSE06's band edges were sought on its k-mesh, at points where the ground state's bands lie at or near their edges, and where its own levels pointed to a narrower gap. So a place that symmetry doesn't fix is usually taken from those bands, and is only rough.", "Spin–orbit coupling, which is left out, splits a partly filled f shell, and may change this gap markedly.", "Coordinates of k are in the reciprocal axes of the conventional cell.", "The remaining notes are on the crystal's structure and ground state.", "A partly filled 5f shell has several states in r²SCAN, and a calculation can end in one that is up to 0.1 eV per atom above the lowest, with another gap and another ranking of the magnetic orders.", "The ground state's moments on neptunium are the spins alone, without the orbital moments that spin–orbit coupling brings. The real moments on neptunium, and their order, may be quite different, or they may vanish.", "r²SCAN puts the filled 5f levels of neptunium too high and the empty ones too low, so the real gap may be much wider than r²SCAN's, as it was by 1.5 to 2 eV in our tests of three dioxides.", "r²SCAN can choose the wrong magnetic order, or give one to a crystal that really has none."], "caution": "The crystal's structure or ground state is in some doubt; see the notes after the results.", "values": {"band_gap_eV": 3.33, "gap_type": "indirect", "valence_top_at": "near k = (0.01, 0.24, 0.47)", "conduction_bottom_at": "zone-boundary point k = (0.5, 0.5, 0)", "least_direct_gap_eV": 3.37, "least_direct_gap_at": "near k = (0, 0.32, 0.5)", "band_gap_with_spin_orbit_eV": null}, "structure": {"cell": {"a": 5.344, "b": 3.444, "c": 5.638, "beta": 105.53}, "sites": [["Na", "1a", 0, 0, 0], ["Na", "1e", 0.5, 0.5, 0], ["Li", "1f", 0, 0.5, 0.5], ["Np", "1g", 0.5, 0, 0.5], ["O", "2m", 0.2722, 0, 0.7234], ["O", "2n", 0.2624, 0.5, 0.2933]], "relaxed_in": "r²SCAN", "starting_structure": "a calculated one from the Alexandria database"}, "ground_state": {"method": "r²SCAN", "program": "dft", "energy_above_hull_meV_per_atom": 21, "band_gap_eV": 1.2, "band_gap_with_spin_orbit_eV": 1.16, "magnetic_order": "ferromagnetic", "kind_of_order_is_decided_in_this_method": false}, "notes_on_the_results": {"notes": ["Both edges belong to the majority spin.", "HSE06 with spin–orbit coupling isn't set up here for magnets. The change that the coupling makes in r²SCAN would leave a gap of 3.29 eV, but what it does to this partly filled shell there needn't hold in HSE06.", "The remaining notes are on the crystal's structure and ground state.", "The magnetic order is undecided, since the lowest states are too close to rank with confidence."]}, "run_times": {"this_property": ["HSE06 single point with band energies, 2 runs (8 atoms, 72 k-points, bands at 7 k-points, spin-polarised): 1.8 to 2.6 min each on 16 vCPUs (Intel Xeon).", "PBEsol+U single point, 2 runs (8 atoms, 45 k-points, spin-polarised): 7 to 25 s each on 4 vCPUs (Intel Xeon).", "PBEsol+U search for the lowest filling of the orbitals (8 atoms, 45 k-points, spin-polarised, light settings): 26 s on 4 vCPUs (Intel Xeon).", "Together these used 74 vCPU-minutes."]}}